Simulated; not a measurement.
{"formula": "Ca6ZrS8", "space_group": "Fm-3m", "property": "refractive index and optical absorption", "method": {"name": "r²SCAN by independent particles, moved to HSE06's gap, without excitons, local fields, phonons or spin–orbit coupling", "program": "dft", "known_error": "In our tests on 54 crystals with direct gaps over 1.2 eV, it missed the refractive index measured below the gap by 3% on average, while Abbe numbers were about a quarter too high, and absorption near the edge was often only half the measured."}, "notes": ["The onsets share the error of HSE06's gap. In our tests on 150 semiconductors to which it gave 1 to 4 eV, HSE06 missed the measured gap by 0.3 eV on average, and was up to about 1 eV too narrow in ionic ones.", "The remaining notes are on the crystal's structure and ground state.", "The gap in r²SCAN is typically 20 to 30% too narrow, by our tests."], "structure": {"cell": {"a": 11.311}, "sites": [["Ca", "24d", 0, 0.25, 0.25], ["Zr", "4a", 0, 0, 0], ["S", "8c", 0.25, 0.25, 0.25], ["S", "24e", 0.2299, 0, 0]], "relaxed_in": "r²SCAN", "starting_structure": "a calculated one, made by putting other elements into a structure from the Materials Project or the Crystallography Open Database and relaxing it with the learned potential PET-OMat"}, "values": {"refractive_index_at_long_wavelengths": 2.21, "electronic_permittivity": 4.87, "refractive_index_at_589_nm": 2.32, "abbe_number": 13, "onset_of_direct_absorption_at_1_per_μm_eV": 3.17, "onset_above_band_gap_eV": 0.09, "onset_of_direct_absorption_at_10_per_μm_eV": 3.69, "direct_absorption_at_589_nm_per_μm": 0, "efficiency_of_an_ideal_solar_cell_0.5_μm_thick_by_direct_absorption_percent": 3.0}, "ground_state": {"method": "r²SCAN", "program": "dft", "energy_above_hull_meV_per_atom": 0, "magnetic_order": "none"}, "notes_on_the_results": {"notes": ["Every transition is moved up by 0.61 eV, which makes the least direct gap 3.08 eV, as in HSE06. That is also its band gap.", "The transition across r²SCAN's least direct gap, at Γ, is weak: its Kane energy 2|p|²/m is 0.23 eV, as a mean over polarisations. Several states lie at each end, and the Kane energy is summed over those at one end. The first transition at that point whose mean Kane energy is 1 eV or more lies 0.87 eV higher.", "Up to 10 eV, the mean ε₂, smoothed, has peaks of 4.3 at 4.0 eV, 4.7 at 4.7 eV and 7.5 at 7.1 eV.", "Sunlight (AM1.5G) offers 1.5 mA/cm² above the band gap of 3.08 eV, of which a film 500 nm thick on a mirror, with no reflection at its front, absorbs 1.2. With only the radiative loss of a perfect absorber with that gap, a film's efficiency would be 3.0%."]}, "run_times": {"this_property": ["HSE06 single point with band energies (15 atoms, 3×3×3 k-mesh, bands at 3 k-points): 21 s on 16 vCPUs (AMD EPYC).", "r²SCAN single point with independent-particle optics, 2 runs (15 atoms, 4×4×4 k-mesh): 11 s (1 k-point for the optics, 61 empty bands) and 2.1 min (102 empty bands) on 4 vCPUs (AMD EPYC).", "Together these used 15 vCPU-minutes."]}}